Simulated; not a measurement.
{"formula": "Fe2(SeO4)3", "space_group": "P2_1/c", "property": "orbital make-up of the electronic states", "method": {"name": "r²SCAN+U (U = 2.5 eV on Fe), with Löwdin's projections of the states", "program": "our DFT code", "known_error": "In our tests on eleven compounds of Cr to Ni, VASP's U, which acts on other orbitals than our DFT code's, gave the d states 1 to 9 points more of the valence edge, in one made the lowest empty state another band's, and moved the d states' centre up by up to 0.4 eV and the anion's p down by up to 0.6 in the five where those were compared, while another choice of orbitals often changes a share by 10 to 60% of itself."}, "notes": ["Our DFT code projects the states on free atoms' orbitals, made orthogonal by Löwdin's method, and our own script averages over energy, so counts and shares are approximate.", "A shell's centre is the mean energy of the middle 80% of its filled states, over all its element's atoms, and its marks are the means around their 10% and 90% points. Its count includes its share of the bonds, so a formally empty shell has one too.", "What a shell has below the lowest energy that is counted, as in the 2s bands of N, O and F, is left out, so its count can be short.", "Energies are from the valence-band top, and states are counted down to −12 eV. A shell may have gaps between its marks, so its centre is a mean and needn't be a level. Weight in a distant band can pull a mark far out, and the centre too.", "The U lowers the filled states of the shell that it acts on and raises the empty ones, so these figures depend on its size.", "The shares of the highest filled and the lowest empty state are means over any states that are degenerate with them. Those within 0.3 eV can differ, since a flatter band nearby can outweigh that state.", "The rest of the states lies in shells that aren't named, such as most elements' outer s, or in no orbital, as between the atoms. Most metals' empty p shells aren't projected on, so their neighbours' counts and shares take in part of that weight.", "These states are calculated without spin–orbit coupling, which would split Se 4p.", "The remaining notes are on the crystal's structure and ground state.", "In our tests on oxides, the gap in r²SCAN with a U missed measured ones by 0.5 eV on average, and was about as often too wide as too narrow.", "r²SCAN+U can choose the wrong magnetic order, or give one to a crystal that really has none."], "structure": {"cell": {"a": 8.577, "b": 8.939, "c": 14.604, "beta": 124.66}, "sites": [["Fe", "4e", 0.1308, 0.0322, 0.3828], ["Fe", "4e", 0.3675, 0.0322, 0.1155], ["Se", "4e", 0.0323, 0.6186, 0.6434], ["Se", "4e", 0.2554, 0.1242, 0.6522], ["Se", "4e", 0.4561, 0.7471, 0.9933], ["O", "4e", 0.0367, 0.7143, 0.1907], ["O", "4e", 0.1143, 0.0795, 0.6897], ["O", "4e", 0.1178, 0.0034, 0.2443], ["O", "4e", 0.1467, 0.0962, 0.5183], ["O", "4e", 0.1644, 0.6113, 0.5946], ["O", "4e", 0.1901, 0.0762, 0.9536], ["O", "4e", 0.2499, 0.6701, 0.9459], ["O", "4e", 0.2969, 0.1957, 0.1769], ["O", "4e", 0.3771, 0.1227, 0.4352], ["O", "4e", 0.45, 0.023, 0.7211], ["O", "4e", 0.4574, 0.6878, 0.3882], ["O", "4e", 0.4947, 0.6217, 0.5827]], "relaxed_in": "r²SCAN+U (U = 2.5 eV on Fe)", "starting_structure": "a calculated one from the Materials Project"}, "values": {"filled_shells": {"Fe 3d": {"electrons_per_atom": 5.6, "centre_eV": -5.61, "lower_mark_eV": -7.4, "upper_mark_eV": -1.8}, "Se 4p": {"electrons_per_atom": 1.4, "centre_eV": -5.46, "lower_mark_eV": -7.0, "upper_mark_eV": -2.6}, "O 2p": {"electrons_per_atom": 4.9, "centre_eV": -2.34, "lower_mark_eV": -6.6, "upper_mark_eV": -0.4}}, "shares_within_0.3_eV_of_the_valence_band_top_percent": {"O 2p": 93, "Fe 3d": 5, "the rest": 2}, "shares_within_0.3_eV_of_the_conduction_band_bottom_percent": {"Fe 3d": 88, "O 2p": 8, "Se 4p": 1, "the rest": 2}, "shares_of_the_highest_filled_state_percent": {"O 2p": 92, "Fe 3d": 6, "the rest": 2}, "shares_of_the_lowest_empty_state_percent": {"Fe 3d": 87, "O 2p": 7, "Se 4p": 1, "the rest": 6}}, "ground_state": {"method": "r²SCAN+U", "program": "our DFT code", "energy_above_hull_meV_per_atom": 0, "magnetic_order": "ferrimagnetic"}, "notes_on_the_results": {"notes": ["The remaining notes are on the crystal's structure and ground state.", "Its opposed Fe moments are equal, as in an antiferromagnet, and it counts as ferrimagnetic only because no symmetry relates their sites."]}, "run_times": {"this_property": ["Our DFT code, r²SCAN+U single point with density of states (68 atoms, 3×3×3 k-mesh, 245-point k-mesh for the density of states, spin-polarised): 11 min on 16 vCPUs (AMD EPYC)."]}}